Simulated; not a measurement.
{"formula": "InTi5Te8", "space_group": "C2/m", "property": "relaxed structure and formation energy", "method": {"name": "r²SCAN+rVV10", "program": "dft", "known_error": "On compounds with a large volume per atom in our tests, it missed measured formation enthalpies by 0.06 eV per atom and volumes by 1.7% on average. Its competing phases and elements may have used any of our builds. Put on one zero, their energies agreed within 0.13 meV per atom in nine of ten, but about one magnetic run in fifty ended in another state."}, "notes": ["A learned potential took the relaxation's first steps, and DFT finished it. No distortion of lower symmetry was looked for, except any that an order of spins or orbitals brings, so the crystal may be unstable against one.", "The values with spin–orbit coupling rest on a further run, with no atom moved and the spins started along c. All the others leave it out.", "The hull is built from a list of measured and predicted phases of these elements, in the same method. Most of those were relaxed by a learned potential and then loosely by DFT, which in a few left the potential's cell as it was.", "In our tests the cohesive energies of 22 transition metals missed by 0.4 eV per atom on average, and a compound carries its elements' errors in proportion.", "The states at the Fermi level are averaged over about 0.1 eV.", "A label such as Ti1 counts that element's sites, in the structure's order.", "The formation energy is relative to fcc In, ω-Ti (lower in r²SCAN+rVV10 than its usual form) and trigonal Te.", "Our list of phases has no other structure of this formula, so none was compared.", "r²SCAN+rVV10 can give a metal moments that are too large, or that the real one lacks, and can choose the wrong order."], "structure": {"cell": {"a": 20.233, "b": 3.852, "c": 9.696, "beta": 104.26}, "sites": [["In", "2a", 0, 0, 0], ["Ti", "2d", 0, 0.5, 0.5], ["Ti", "4i", 0.1481, 0, 0.4945], ["Ti", "4i", 0.2102, 0, 0.8517], ["Te", "4i", 0.0716, 0, 0.6854], ["Te", "4i", 0.2588, 0, 0.3431], ["Te", "4i", 0.3425, 0, 0.9994], ["Te", "4i", 0.4161, 0, 0.6904]], "relaxed_in": "r²SCAN+rVV10", "before_relaxation": {"source": "a guess, made by putting other elements into another crystal's structure, and relaxing or resizing it with learned potentials", "space_group": "C2/m", "cell": {"a": 20.515, "b": 3.856, "c": 9.777, "beta": 104.52}, "sites": [["In", "2a", 0, 0, 0], ["Ti", "2d", 0, 0.5, 0.5], ["Ti", "4i", 0.1513, 0, 0.5076], ["Ti", "4i", 0.2076, 0, 0.8436], ["Te", "4i", 0.0702, 0, 0.6861], ["Te", "4i", 0.2555, 0, 0.339], ["Te", "4i", 0.3386, 0, 0.9982], ["Te", "4i", 0.4127, 0, 0.6799]]}}, "values": {"formation_energy_eV_per_atom": -0.788, "energy_above_hull_meV_per_atom": 23, "cohesive_energy_eV_per_atom": 4.16, "band_gap_eV": 0.0, "states_at_fermi_level_per_eV_per_atom": 0.37, "unenhanced_sommerfeld_coefficient_mJ_per_K2_per_mol_of_atoms": 0.88, "density_g_per_cm3": 6.23, "volume_Å3_per_atom": 26.16, "magnetic_order": "ferromagnetic", "kind_of_order_is_decided_in_this_method": true, "net_moment_μB_per_formula_unit": 4.23, "formation_energy_with_spin_orbit_eV_per_atom": -0.78, "band_gap_with_spin_orbit_eV": 0.0, "states_at_fermi_level_with_spin_orbit_per_eV_per_atom": 0.39, "dimensions_of_bonding": 3, "is_polar": false, "nearest_neighbours_Å": {"Ti–Te": 2.69, "In–Te": 3.62}, "neighbours": {"In": "10 Te (4 at 3.62, 2 at 3.69 and 4 at 3.72 Å)", "Ti1": "6 Te (4 at 2.79 and 2 at 2.80 Å) [TiTe₆ octahedron, angles 83 to 97°]", "Ti2 and Ti3": "6 Te at 2.69 to 2.96 Å and 1 Ti at 3.38 Å [TiTe₆ octahedron, uneven bonds, angles 78 to 101°]", "Te1": "4 Ti (1 at 2.69, 2 at 2.79 and 1 at 2.87 Å) and 1 In at 3.69 Å", "Te2": "5 Ti (2 at 2.87, 2 at 2.88 and 1 at 2.96 Å)", "Te3 and Te4": "3 Ti at 2.71 to 2.80 Å and 2 In at 3.62 to 3.72 Å"}, "shortest_distances_of_other_pairs_Å": {"In–In": 3.85}, "lowest_mixture_of_other_formulas": [{"formula": "Ti3Te4", "space_group": "C2/m", "share_of_atoms": 0.625, "formation_energy_eV_per_atom": -0.875, "structure_is_from": "the Materials Project"}, {"formula": "Ti5Te8", "space_group": "C2/m", "share_of_atoms": 0.232, "formation_energy_eV_per_atom": -0.867, "structure_is_from": "the Materials Project"}, {"formula": "InTe", "space_group": "R3m", "share_of_atoms": 0.143, "formation_energy_eV_per_atom": -0.439, "structure_is_by_analogy": true}], "energy_above_that_mixture_meV_per_atom": 23}, "notes_on_the_results": {"notes": ["Through its 10 Te, In shares faces with 2 In and 2 Ti, edges with 6 Ti, and corners with 14 Ti. Through its 6 Te, Ti1 shares edges with 4 In and 6 Ti, and corners with 4 Ti (Ti–Te–Ti 130°). Through its 6 Te, Ti2 shares a face with 1 Ti, edges with 1 In and 6 Ti, and corners with 3 In and 4 Ti (Ti–Te–Ti 126 to 130°). Through its 6 Te, Ti3 shares faces with 1 In and 1 Ti, edges with 4 Ti, and corners with 4 In and 6 Ti (Ti–Te–Ti 126 to 130°)."]}, "run_times": {"relaxation_and_ground_state": ["The learned potential PET-MAD, first guess at the structure, which DFT may not use (14 atoms): 15 s on 4 vCPUs (AMD EPYC).", "r²SCAN+rVV10 single point (14 atoms, 24 k-points, spin-polarised): 25 s on 4 vCPUs (AMD EPYC).", "r²SCAN+rVV10 single point, 32 runs (light settings): from 8 s (14 atoms, 108 k-points) to 56 s (28 atoms, 60 k-points, spin-polarised) on 16 vCPUs (AMD EPYC), summing to 14 min.", "r²SCAN+rVV10 relaxation, 5 runs (spin-polarised): from 47 s (14 atoms, 320 k-points, 2 steps) to 2.0 min (28 atoms, 160 k-points, 5 steps) on 16 vCPUs (AMD EPYC), summing to 6.5 min.", "r²SCAN+rVV10 single point with band energies (14 atoms, 320 k-points, bands at 204 k-points, spin-polarised): 76 s on 16 vCPUs (AMD EPYC).", "r²SCAN+rVV10 single point with density of states (14 atoms, 60 k-points, 480-point k-mesh for the density of states, spin-polarised): 33 s on 16 vCPUs (AMD EPYC).", "r²SCAN+rVV10+SOC single point with density of states (14 atoms, 60 k-points, 480-point k-mesh for the density of states): 1.8 min on 16 vCPUs (AMD EPYC).", "Together these used 6.5 vCPU-hours."]}}